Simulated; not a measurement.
{"material": "amorphous Dy₀.₇Al₀.₃O₁.₅ on 4H-SiC", "family": "amorphous insulators on GaN and silicon carbide", "design": {"channel": "4H-SiC", "host": "Dy", "guest": "Al", "share": 0.3, "nitrogen": 0}, "what": "one cell of amorphous Dy₀.₇Al₀.₃O₁.₅", "formula": "Al12Dy28O60", "method": "Quenched from the melt with the learned potential PET-MAD, which also gave the vibrations, and relaxed with its cell in r²SCAN (our DFT code). The gap with vibrations is from one snapshot, so its difference from the gap at rest is noisy. A gap is at Γ. It passes over one filled level for every 20 anions, and up to as many empty ones that are spread over fewer than ten atoms. The optical permittivity is from r²SCAN in VASP.", "check_against_measurements": {"summary": "Barriers for holes were compared with 18 photoemission values from three groups, mostly of simple oxides on GaN. A change of insulator within one group's values was 0.63 eV off, against 1.03 eV for predicting no change, but among the metal oxides alone it was hardly better than predicting no change. Barriers for electrons failed the same check (1.6 eV off, no better than no change), and oxynitrides, the interface's own dipole and the other properties are unchecked.", "properties": {"barrier for holes": {"bar": "missed, with an error in a change of 0.63 eV, where 0.5 was allowed and predicting no change gives 1.03", "least_change_taken_as_resolved": "0.65 eV"}}, "failed": {"barrier for electrons": "an error in a change of 1.63 eV, against a bar of 0.50 and 1.60 for predicting no change"}}, "known_limit": "Against 12 measured cases on GaN and SiC, ten of this method's conduction edges were within about 0.8 eV, as often high as low. MgO's was about 3 eV too low, and that of an oxide of Al and Ti 1.5 eV too high. So a change in the barrier for electrons between insulators was no better than predicting none. Where our DFT code holds a lanthanide's 4f shell in the core, it uses pslibrary's PAW files with an added f projector. That projector was set by agreement with VASP, so a repeat in VASP isn't wholly independent.", "caveats": ["The learned potential treated Dy as Y. DFT has Dy with its 4f shell in the core, so the edges leave out any 4f levels.", "By our own rule, a cell is partly crystallised if its cations' strongest Bragg peak is over half a perfect crystal's. Glassy ones have 0.15 to 0.4 of it, and some lie between.", "The hybrid's gaps of these glasses can miss those of real films by about 2 eV either way. Silica's is 9.9 eV against a measured 8.9 (Afanas'ev and Stesmans, 2000), and MgO's barriers on GaN are 2.3 eV for holes and 0.1 for electrons, against a measured 1.2 and 2.8 (Supardan and colleagues, 2019)."], "quench_ps": 13.8, "partly_crystallised": false, "density_g_cm3": 6.899, "optical_permittivity_zz": 3.464, "gap_ev": {"r2scan": 4.117, "hse06": 5.119, "dielectric_dependent_pbe0": 6.207, "dielectric_dependent_pbe0_with_vibrations": 5.968}, "cations": {"Al": {"anions_around": 4.25, "median_bond_angstrom": 1.77}, "Dy": {"anions_around": 6.357, "median_bond_angstrom": 2.304}}, "largest_force_left_ev_angstrom": 0.05, "structure_from_learned_potential": {"lattice_angstrom": [[11.252, 0.0, 0.0], [0.0, 11.252, 0.0], [0.0, 0.0, 11.252]], "sites_fractional": [["O", 0.0248, 0.0142, 0.4147], ["Dy", 0.7864, 0.7494, 0.067], ["O", 0.9506, 0.9089, 0.8422], ["O", 0.0597, 0.7352, 0.3225], ["Dy", 0.092, 0.3457, 0.2676], ["Dy", 0.3033, 0.6481, 0.7561], ["O", 0.0612, 0.4922, 0.4224], ["Dy", 0.1971, 0.0584, 0.3247], ["O", 0.8988, 0.2983, 0.5686], ["O", 0.256, 0.7705, 0.6118], ["Al", 0.7286, 0.2678, 0.9781], ["O", 0.1151, 0.3481, 0.6761], ["Dy", 0.2273, 0.4288, 0.509], ["O", 0.4395, 0.9405, 0.5636], ["O", 0.98, 0.1326, 0.7539], ["Al", 0.4899, 0.0738, 0.9036], ["Al", 0.058, 0.0057, 0.7848], ["Dy", 0.5046, 0.5025, 0.5955], ["O", 0.8967, 0.4439, 0.9818], ["Dy", 0.6367, 0.9626, 0.6022], ["O", 0.9017, 0.3151, 0.2264], ["O", 0.1681, 0.9979, 0.8956], ["Dy", 0.0772, 0.5689, 0.0103], ["Al", 0.7572, 0.248, 0.2462], ["O", 0.5213, 0.9209, 0.3178], ["O", 0.5097, 0.9796, 0.7846], ["O", 0.1118, 0.9617, 0.6487], ["O", 0.9725, 0.6941, 0.6065], ["O", 0.201, 0.9362, 0.1573], ["Dy", 0.3994, 0.2961, 0.2809], ["Dy", 0.9035, 0.4984, 0.5596], ["O", 0.6105, 0.174, 0.9298], ["Al", 0.5309, 0.3093, 0.852], ["O", 0.2279, 0.2083, 0.1904], ["O", 0.2324, 0.872, 0.382], ["O", 0.8827, 0.5079, 0.7567], ["O", 0.9561, 0.703, 0.9553], ["O", 0.2607, 0.4489, 0.2735], ["O", 0.3343, 0.7119, 0.2481], ["Dy", 0.0592, 0.8677, 0.0131], ["Dy", 0.7105, 0.2675, 0.558], ["Al", 0.8545, 0.4408, 0.1365], ["Al", 0.6415, 0.8208, 0.3562], ["O", 0.3625, 0.5831, 0.4537], ["O", 0.5204, 0.7069, 0.0299], ["O", 0.5891, 0.1213, 0.4837], ["Dy", 0.4188, 0.1851, 0.5753], ["O", 0.3489, 0.8046, 0.8641], ["Dy", 0.0622, 0.1747, 0.5774], ["Dy", 0.3902, 0.7839, 0.4544], ["O", 0.7269, 0.8468, 0.7348], ["O", 0.8497, 0.5901, 0.3843], ["O", 0.694, 0.324, 0.364], ["O", 0.6789, 0.3898, 0.8875], ["O", 0.3271, 0.4733, 0.6706], ["O", 0.1547, 0.2516, 0.4228], ["O", 0.4371, 0.9992, 0.031], ["Dy", 0.3102, 0.9447, 0.7099], ["Al", 0.9917, 0.596, 0.3256], ["O", 0.853, 0.1938, 0.937], ["O", 0.391, 0.1953, 0.8826], ["O", 0.5327, 0.3097, 0.694], ["Al", 0.1896, 0.7893, 0.2464], ["O", 0.6939, 0.9099, 0.9769], ["O", 0.5313, 0.1549, 0.2282], ["Dy", 0.7922, 0.0326, 0.8402], ["O", 0.9241, 0.8805, 0.1361], ["Al", 0.7894, 0.5029, 0.877], ["Dy", 0.5715, 0.7825, 0.844], ["O", 0.172, 0.7232, 0.0879], ["Dy", 0.9801, 0.3096, 0.8283], ["O", 0.4481, 0.4193, 0.9265], ["O", 0.2623, 0.1416, 0.6656], ["O", 0.7111, 0.8352, 0.2202], ["Dy", 0.8722, 0.9508, 0.3075], ["O", 0.3661, 0.121, 0.391], ["O", 0.7098, 0.3309, 0.1164], ["Dy", 0.6188, 0.9965, 0.1379], ["O", 0.7676, 0.0933, 0.2308], ["Dy", 0.8796, 0.7323, 0.7679], ["O", 0.7424, 0.8944, 0.4484], ["O", 0.1986, 0.532, 0.8741], ["O", 0.7449, 0.5589, 0.1503], ["O", 0.4115, 0.3478, 0.469], ["O", 0.7216, 0.6408, 0.8984], ["Dy", 0.6752, 0.5235, 0.3502], ["Dy", 0.0872, 0.8239, 0.5168], ["Dy", 0.3596, 0.8108, 0.056], ["Al", 0.5096, 0.0709, 0.3597], ["O", 0.1383, 0.2776, 0.9391], ["Al", 0.3647, 0.5645, 0.2963], ["O", 0.4953, 0.6567, 0.7125], ["O", 0.5755, 0.692, 0.408], ["O", 0.6949, 0.4733, 0.5494], ["O", 0.7284, 0.1088, 0.6805], ["Dy", 0.5635, 0.5205, 0.0494], ["Dy", 0.2674, 0.3553, 0.8128], ["O", 0.9959, 0.5197, 0.1859], ["Dy", 0.2477, 0.1324, 0.0134], ["O", 0.492, 0.4899, 0.2332]]}, "structure_after_r2scan": {"lattice_angstrom": [[11.301, 0.02, -0.101], [0.02, 10.922, 0.129], [-0.101, 0.129, 11.377]], "sites_fractional": [["O", 0.0239, 0.013, 0.4169], ["Dy", 0.7851, 0.7471, 0.0665], ["O", 0.9504, 0.9091, 0.8417], ["O", 0.0553, 0.7475, 0.3181], ["Dy", 0.0918, 0.3501, 0.2692], ["Dy", 0.3043, 0.6422, 0.7547], ["O", 0.0618, 0.4972, 0.42], ["Dy", 0.1944, 0.0646, 0.3276], ["O", 0.8974, 0.2956, 0.5501], ["O", 0.258, 0.7756, 0.6146], ["Al", 0.7305, 0.2631, 0.9787], ["O", 0.1052, 0.3571, 0.6694], ["Dy", 0.2289, 0.4306, 0.5065], ["O", 0.4362, 0.9525, 0.57], ["O", 0.9785, 0.1382, 0.7525], ["Al", 0.4913, 0.0689, 0.9075], ["Al", 0.0579, 0.0083, 0.7862], ["Dy", 0.5066, 0.5101, 0.586], ["O", 0.897, 0.4425, 0.984], ["Dy", 0.6376, 0.9581, 0.601], ["O", 0.9022, 0.3115, 0.2277], ["O", 0.1686, 0.996, 0.8969], ["Dy", 0.0824, 0.564, 0.0101], ["Al", 0.7582, 0.2436, 0.2468], ["O", 0.5235, 0.9165, 0.3271], ["O", 0.5108, 0.9776, 0.7883], ["O", 0.1137, 0.9688, 0.6518], ["O", 0.9759, 0.6969, 0.6097], ["O", 0.195, 0.9446, 0.1574], ["Dy", 0.3973, 0.2993, 0.2794], ["Dy", 0.9084, 0.4997, 0.559], ["O", 0.6115, 0.1709, 0.9286], ["Al", 0.5333, 0.3118, 0.8475], ["O", 0.226, 0.2151, 0.191], ["O", 0.2329, 0.8738, 0.3832], ["O", 0.8791, 0.5041, 0.7565], ["O", 0.9581, 0.7002, 0.9564], ["O", 0.2592, 0.4559, 0.2737], ["O", 0.337, 0.7213, 0.2467], ["Dy", 0.0544, 0.8689, 0.0159], ["Dy", 0.7104, 0.2685, 0.553], ["Al", 0.8557, 0.4401, 0.1359], ["Al", 0.6434, 0.8126, 0.3629], ["O", 0.3561, 0.5892, 0.4527], ["O", 0.5198, 0.7012, 0.0284], ["O", 0.5916, 0.121, 0.4802], ["Dy", 0.4239, 0.1843, 0.574], ["O", 0.3504, 0.7998, 0.8628], ["Dy", 0.0559, 0.1789, 0.5759], ["Dy", 0.391, 0.7918, 0.4605], ["O", 0.7277, 0.8461, 0.7398], ["O", 0.8503, 0.5983, 0.3838], ["O", 0.6944, 0.3223, 0.3593], ["O", 0.6783, 0.3892, 0.8884], ["O", 0.3319, 0.4687, 0.6663], ["O", 0.1569, 0.2518, 0.4234], ["O", 0.4372, 0.9924, 0.0344], ["Dy", 0.3109, 0.948, 0.7165], ["Al", 0.9894, 0.603, 0.3226], ["O", 0.8547, 0.1912, 0.9367], ["O", 0.3896, 0.1905, 0.8867], ["O", 0.5358, 0.3103, 0.6918], ["Al", 0.1905, 0.7954, 0.246], ["O", 0.6891, 0.9096, 0.9805], ["O", 0.5279, 0.1533, 0.2251], ["Dy", 0.7882, 0.0296, 0.8407], ["O", 0.9159, 0.8824, 0.132], ["Al", 0.7894, 0.5012, 0.8773], ["Dy", 0.5698, 0.7792, 0.845], ["O", 0.1719, 0.7218, 0.0895], ["Dy", 0.9831, 0.3139, 0.8324], ["O", 0.4491, 0.4223, 0.9195], ["O", 0.2671, 0.1594, 0.6713], ["O", 0.7084, 0.8212, 0.2261], ["Dy", 0.8755, 0.9367, 0.31], ["O", 0.3673, 0.1219, 0.3898], ["O", 0.7101, 0.3253, 0.1145], ["Dy", 0.6173, 0.9898, 0.1436], ["O", 0.7667, 0.0846, 0.2359], ["Dy", 0.8822, 0.7302, 0.769], ["O", 0.7449, 0.8883, 0.452], ["O", 0.1901, 0.5271, 0.8653], ["O", 0.7442, 0.5559, 0.1513], ["O", 0.4154, 0.3517, 0.4643], ["O", 0.7232, 0.6418, 0.8993], ["Dy", 0.6783, 0.5229, 0.3482], ["Dy", 0.0899, 0.8288, 0.5198], ["Dy", 0.3589, 0.8042, 0.0529], ["Al", 0.5102, 0.0717, 0.3591], ["O", 0.1408, 0.273, 0.9373], ["Al", 0.3661, 0.5705, 0.2974], ["O", 0.4949, 0.6639, 0.704], ["O", 0.5729, 0.6838, 0.4197], ["O", 0.6983, 0.4743, 0.5451], ["O", 0.7269, 0.1069, 0.6786], ["Dy", 0.5645, 0.5114, 0.0515], ["Dy", 0.2658, 0.3407, 0.8015], ["O", 0.9924, 0.525, 0.1857], ["Dy", 0.2508, 0.1265, 0.0209], ["O", 0.4907, 0.4928, 0.2339]]}, "run_times": ["r²SCAN and HSE06 on the channel's crystal in our DFT code (8 atoms): 8 s on 16 vCPUs (Intel Xeon).", "melt, quench and vibrations of the glass with PET-MAD, 6 runs (100 atoms): 2,122 to 2,897 s each on 4 vCPUs (AMD EPYC).", "r²SCAN relaxation of the glass in our DFT code, 6 runs (100 atoms): 100 to 454 s each on 16 vCPUs (AMD EPYC, Intel Xeon).", "levels of the glass in our DFT code, once with HSE06 and twice with dielectric-dependent PBE0, 6 runs (100 atoms): 165 to 415 s each on 16 vCPUs (AMD EPYC, Intel Xeon).", "melt and quench of the insulator on the channel with PET-MAD, 10 runs (280 atoms): 1,299 to 1,603 s each on 16 vCPUs (AMD EPYC).", "r²SCAN relaxation of the stack in our DFT code, 10 runs (376 atoms): 201 to 516 s each on 16 vCPUs (AMD EPYC, Intel Xeon)."]}